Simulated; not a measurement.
{"material": "amorphous SiO₂/largely crystalline HfO₂ with an oxide layer of 75% Th and 25% Al", "family": "dipole layers between amorphous silica and largely crystalline hafnia", "design": {"dopant": "Th", "codopant": "Al", "share": 25}, "added_cations_1e14_per_cm2": {"Al": 1.81, "Th": 5.44}, "method": "Learned potentials made this structure. NEP89 quenched the two films, and PET-MAD relaxed them, and then, with every mass set to 25 u, melted the middle of the stack at 5000 K, held it at 3200 K for 4.5 ps, cooled it to 1400 K in 9 ps and then to 100 K, and relaxed it. r²SCAN at 500 eV (PAW, Γ point, dipole correction) then relaxed it for up to 12 steps, towards 0.12 eV/Å. Atoms tagged 0 stayed where the potentials put them, and those tagged 2 moved as one body. The undoped stacks' and crystalline oxides' values were calculated beforehand in the DFT code, with the same PAW files. A threshold shift is the vacuum step of a blank, which is the same stack with a layer of HfO₂, less this stack's.", "check_against_measurements": "This method missed its check: for six elements, differences between mean shifts were 0.32 V off, where 0.25 was allowed and predicting no change gives 0.44. That supports a large change's direction, and not its size. The other quantities are unchecked. Measured with Al alone, in other stacks: +40 mV for each 10¹⁴/cm² (Suarez-Segovia et al., IEEE Electron Device Letters), and +0.12 V for 0.56 nm of its oxide (Zheng et al., IEEE Transactions on Electron Devices, 2022). No measured shift was compared for Th.", "limits": "There is no silicon channel, gate metal or fixed charge, and the layer was put at the interface by hand. The potentials have no explicit long-range electrostatics. PET-MAD's energies favour large dipoles more than r²SCAN's do, so it probably exaggerates differences between layers. The slab's free faces can set its gap. The melt's height is fixed by an assumed volume for each oxide, which the added thickness mostly repeats.", "note": "This is one small glass. Its step scatters from glass to glass by 0.6 to 1.2 V, depending on the layer, so only the mean of many is a prediction. A state's shares are as the DFT code divides it among the atoms, and another division would give other shares.", "zero_of_the_shifts": "The blank only adds HfO₂ to HfO₂, which should shift nothing, yet its vacuum step lies 0.26 ± 0.05 V from that of the stack with no layer, for an unknown cause. So the zero of these shifts is unsure by about that much, and those from the blank were mostly more negative than the measured ones. This layer's mean shift is negative from the blank and positive from the stack with no layer, so the calculation doesn't show which way it moves a threshold.", "threshold_shift_of_all_cells_V": {"mean": -0.252, "standard_error": 0.064, "cells": 127, "mean_from_the_stack_with_no_layer": 0.019}, "r2SCAN": {"vacuum_step_hafnia_less_silica_eV": -0.558, "slab_gap_eV": 4.344, "highest_filled_state_shares": {"O": 0.93, "Si": 0.0, "Hf": 0.04, "Th": 0.02, "Al": 0.0}, "lowest_empty_state_shares": {"O": 0.28, "Si": 0.01, "Hf": 0.26, "Th": 0.45, "Al": 0.0}, "threshold_shift_V": -0.737, "largest_force_left_eV_per_angstrom": 0.087, "dopants": {"Al": {"effective_coordination_number": 4.37, "oxygen_bond_angstrom": 1.805, "share_of_its_oxygens_on_Si": 0.5, "share_of_its_oxygens_on_Hf": 0.5}, "Th": {"effective_coordination_number": 5.84, "oxygen_bond_angstrom": 2.345, "share_of_its_oxygens_on_Si": 0.33, "share_of_its_oxygens_on_Hf": 0.76}}, "Si_O_Si_bridges": 40, "oxygens_on_one_Si": 16, "O_O_bonds": 0}, "structure_from_the_learned_potentials": {"cell_angstrom": [10.5, 10.5, 29.0], "elements": "O O Si O O O O Si O O O Si O O O Si O Si Si O O O O O O O Si O Si Si O O O Si O O Si O Si O Si O O O O Si O O Si O Si O O O O Si O O Si O O Si Si O O Si Si O Si Si O O O O Hf O O O O O O O O O Hf Hf O Hf Hf O O Hf O Hf O O O Hf O Hf Hf O O O O O O Hf Hf O O O Hf Hf O O Hf O Hf O O Hf O O O Hf O O O O Hf Hf O Hf O O O Hf O O O O Hf Hf O O O O O O Th O Th Th Th O Al O Th O Th O O O O O Al", "tags": "10001001100001100100101100100110101011111001100111110011100001001111001122121112221222121112211211212121222122111212121122221221111222112111212111111111111111111111111", "positions_angstrom": [[6.343, 9.022, 9.706], [10.329, 9.98, 5.242], [3.38, 1.358, 5.945], [6.757, 5.049, 8.139], [1.004, 9.24, 9.537], [6.169, 8.656, 5.442], [4.841, 9.188, 7.624], [6.076, 5.572, 12.389], [4.981, 9.294, 12.894], [3.032, 5.545, 5.017], [8.821, 7.913, 5.318], [7.364, 7.682, 5.985], [7.902, 3.769, 6.17], [8.003, 6.983, 9.823], [8.668, 0.959, 11.984], [0.332, 0.782, 6.06], [10.494, 8.426, 7.35], [4.219, 2.114, 8.952], [10.331, 9.633, 8.439], [9.469, 2.91, 8.166], [8.752, 4.595, 9.955], [4.723, 3.605, 8.766], [6.269, 5.322, 10.74], [5.276, 0.849, 9.323], [10.488, 4.592, 6.462], [1.016, 7.548, 5.051], [9.984, 3.67, 9.488], [3.54, 8.05, 5.679], [9.413, 3.357, 6.605], [6.157, 8.466, 13.648], [4.905, 10.114, 18.024], [0.295, 0.471, 7.664], [2.172, 5.682, 15.231], [10.304, 8.426, 5.72], [6.512, 7.043, 12.898], [1.853, 0.997, 5.624], [2.288, 8.578, 10.323], [8.229, 1.227, 14.567], [7.702, 0.521, 13.222], [0.924, 5.481, 17.8], [0.867, 5.725, 16.143], [9.912, 2.078, 5.738], [6.963, 6.157, 5.682], [6.277, 1.283, 12.903], [0.864, 4.545, 8.988], [3.625, 4.202, 5.783], [1.872, 6.428, 7.182], [2.111, 9.029, 11.895], [7.69, 8.373, 9.079], [3.678, 9.483, 9.999], [7.426, 5.464, 9.59], [2.592, 0.281, 13.794], [3.558, 1.579, 7.552], [3.666, 2.724, 5.093], [10.344, 2.587, 10.602], [5.024, 9.751, 9.11], [4.413, 7.683, 17.72], [4.324, 0.111, 5.478], [2.386, 6.914, 5.698], [5.187, 4.408, 6.15], [7.48, 7.823, 7.585], [0.664, 8.791, 15.608], [4.714, 9.126, 6.023], [2.556, 3.998, 7.006], [2.623, 7.021, 10.144], [1.414, 9.994, 12.994], [10.057, 1.814, 12.012], [3.336, 2.173, 10.346], [6.7, 4.818, 6.527], [1.29, 4.928, 7.418], [6.787, 3.2, 16.173], [8.863, 9.512, 9.113], [6.397, 5.803, 23.919], [1.147, 8.557, 22.158], [5.903, 2.89, 14.276], [1.139, 5.83, 21.967], [6.363, 9.953, 20.409], [9.962, 4.668, 20.164], [2.015, 2.958, 14.786], [4.651, 8.559, 22.147], [4.65, 0.584, 21.962], [6.397, 0.553, 23.914], [0.675, 0.638, 12.137], [2.895, 5.805, 23.913], [9.9, 9.677, 22.456], [8.145, 1.84, 23.551], [2.719, 4.806, 20.217], [8.146, 7.089, 23.549], [1.164, 0.75, 19.914], [2.927, 1.96, 20.147], [4.86, 1.492, 15.518], [4.647, 1.842, 23.545], [4.646, 3.308, 22.156], [4.713, 0.669, 19.805], [7.023, 10.364, 16.339], [9.897, 8.242, 23.983], [4.193, 2.759, 13.15], [8.166, 0.425, 19.735], [6.395, 8.245, 23.97], [3.192, 3.448, 18.801], [4.647, 7.094, 23.54], [5.832, 8.113, 15.222], [6.395, 2.994, 23.98], [4.318, 1.997, 17.989], [1.143, 3.305, 22.156], [9.894, 5.8, 23.919], [8.153, 8.554, 22.158], [9.33, 8.096, 17.826], [9.892, 4.424, 22.449], [9.894, 2.992, 23.976], [10.043, 1.89, 19.662], [0.87, 8.068, 18.365], [8.053, 5.598, 19.818], [2.893, 4.425, 22.449], [7.967, 9.344, 18.47], [2.9, 8.244, 23.97], [2.743, 8.822, 18.3], [9.9, 0.552, 23.928], [3.115, 4.456, 13.882], [9.906, 9.593, 16.355], [2.894, 2.994, 23.976], [2.9, 9.677, 22.445], [8.152, 0.578, 21.971], [4.648, 5.829, 21.963], [6.688, 6.841, 18.82], [1.145, 1.841, 23.548], [2.901, 0.553, 23.912], [8.086, 4.638, 18.04], [4.84, 4.543, 15.054], [6.351, 4.728, 20.41], [6.208, 1.511, 17.192], [6.397, 4.426, 22.45], [8.143, 3.301, 22.156], [1.144, 7.091, 23.547], [7.88, 7.289, 16.699], [7.494, 9.425, 13.42], [8.144, 5.828, 21.967], [0.926, 6.317, 19.715], [4.643, 4.782, 18.076], [2.672, 7.353, 19.804], [1.142, 0.582, 21.967], [3.0, 9.851, 20.201], [6.403, 9.677, 22.445], [6.25, 8.682, 17.157], [8.414, 1.417, 17.68], [1.735, 2.912, 17.649], [10.392, 1.757, 15.974], [6.798, 4.383, 13.205], [10.122, 2.867, 13.197], [1.844, 0.227, 18.105], [9.928, 3.283, 17.933], [2.132, 9.176, 16.158], [6.304, 5.39, 16.66], [4.177, 0.707, 12.131], [3.34, 4.82, 10.452], [0.517, 9.142, 14.03], [0.241, 3.025, 14.778], [10.335, 4.51, 15.714], [4.69, 6.384, 19.751], [2.122, 4.494, 12.108], [2.685, 1.203, 16.136], [9.473, 7.079, 19.574], [6.481, 1.666, 19.277], [0.184, 7.238, 15.955], [9.986, 9.967, 20.31], [4.44, 5.458, 12.423], [8.896, 0.622, 16.109]]}, "structure_after_r2SCAN": {"cell_angstrom": [10.5, 10.5, 29.0], "elements": "O O Si O O O O Si O O O Si O O O Si O Si Si O O O O O O O Si O Si Si O O O Si O O Si O Si O Si O O O O Si O O Si O Si O O O O Si O O Si O O Si Si O O Si Si O Si Si O O O O Hf O O O O O O O O O Hf Hf O Hf Hf O O Hf O Hf O O O Hf O Hf Hf O O O O O O Hf Hf O O O Hf Hf O O Hf O Hf O O Hf O O O Hf O O O O Hf Hf O Hf O O O Hf O O O O Hf Hf O O O O O O Th O Th Th Th O Al O Th O Th O O O O O Al", "tags": "10001001100001100100101100100110101011111001100111110011100001001111001122121112221222121112211211212121222122111212121122221221111222112111212111111111111111111111111", "positions_angstrom": [[6.34, 9.025, 9.697], [10.329, 9.98, 5.242], [3.38, 1.358, 5.945], [6.757, 5.049, 8.139], [1.009, 9.237, 9.512], [6.169, 8.656, 5.442], [4.841, 9.188, 7.624], [6.039, 5.659, 12.313], [4.92, 9.359, 12.75], [3.032, 5.545, 5.017], [8.821, 7.913, 5.318], [7.364, 7.682, 5.985], [7.902, 3.769, 6.17], [8.014, 6.985, 9.814], [8.641, 0.946, 11.816], [0.332, 0.782, 6.06], [10.494, 8.426, 7.35], [4.21, 2.117, 8.937], [10.331, 9.633, 8.439], [9.469, 2.91, 8.166], [8.756, 4.6, 9.953], [4.723, 3.605, 8.766], [6.248, 5.336, 10.686], [5.275, 0.865, 9.312], [10.488, 4.592, 6.462], [1.016, 7.548, 5.051], [9.988, 3.686, 9.469], [3.54, 8.05, 5.679], [9.413, 3.357, 6.605], [6.094, 8.541, 13.503], [4.778, 10.23, 17.755], [0.295, 0.471, 7.664], [2.081, 5.752, 15.081], [10.304, 8.426, 5.72], [6.493, 7.143, 12.733], [1.853, 0.997, 5.624], [2.301, 8.57, 10.262], [8.048, 1.354, 14.38], [7.612, 0.593, 13.025], [0.804, 5.53, 17.592], [0.745, 5.784, 15.949], [9.912, 2.078, 5.738], [6.963, 6.157, 5.682], [6.22, 1.37, 12.627], [0.849, 4.572, 8.971], [3.625, 4.202, 5.783], [1.872, 6.428, 7.182], [2.106, 8.969, 11.839], [7.69, 8.377, 9.078], [3.664, 9.506, 9.952], [7.437, 5.47, 9.578], [2.468, 0.286, 13.697], [3.558, 1.579, 7.552], [3.666, 2.724, 5.093], [10.393, 2.565, 10.507], [5.03, 9.764, 9.104], [4.307, 7.771, 17.525], [4.324, 0.111, 5.478], [2.386, 6.914, 5.698], [5.187, 4.408, 6.15], [7.48, 7.823, 7.585], [0.517, 8.822, 15.426], [4.714, 9.126, 6.023], [2.556, 3.998, 7.006], [2.656, 7.035, 10.014], [1.342, 9.958, 12.865], [10.042, 1.773, 11.876], [3.253, 2.165, 10.26], [6.7, 4.818, 6.527], [1.29, 4.928, 7.418], [6.701, 3.242, 15.983], [8.859, 9.517, 9.1], [6.276, 5.894, 23.679], [1.026, 8.648, 21.919], [5.871, 2.92, 14.091], [1.018, 5.92, 21.728], [6.225, 10.043, 20.171], [9.833, 4.74, 19.93], [1.95, 3.008, 14.635], [4.53, 8.65, 21.907], [4.528, 0.675, 21.722], [6.276, 0.644, 23.675], [0.649, 0.587, 11.955], [2.774, 5.895, 23.673], [9.779, 9.768, 22.216], [8.024, 1.931, 23.312], [2.614, 4.884, 19.992], [8.025, 7.18, 23.309], [1.041, 0.856, 19.683], [2.83, 2.05, 19.918], [4.793, 1.513, 15.257], [4.526, 1.933, 23.306], [4.525, 3.398, 21.917], [4.579, 0.749, 19.575], [6.936, 10.406, 16.134], [9.776, 8.333, 23.744], [4.15, 2.862, 12.953], [8.049, 0.516, 19.512], [6.274, 8.335, 23.731], [3.067, 3.533, 18.568], [4.526, 7.185, 23.301], [5.732, 8.143, 15.048], [6.274, 3.085, 23.74], [4.188, 2.1, 17.722], [1.022, 3.396, 21.916], [9.773, 5.891, 23.679], [8.032, 8.645, 21.919], [9.199, 8.177, 17.652], [9.771, 4.515, 22.209], [9.772, 3.083, 23.737], [9.911, 1.98, 19.452], [0.744, 8.114, 18.133], [7.932, 5.698, 19.6], [2.772, 4.516, 22.209], [7.851, 9.434, 18.277], [2.779, 8.334, 23.73], [2.604, 8.868, 18.084], [9.779, 0.642, 23.688], [3.044, 4.522, 13.763], [9.774, 9.649, 16.152], [2.773, 3.084, 23.736], [2.779, 9.767, 22.205], [8.031, 0.669, 21.731], [4.527, 5.92, 21.724], [6.594, 6.996, 18.689], [1.024, 1.931, 23.308], [2.78, 0.643, 23.673], [7.977, 4.754, 17.812], [4.756, 4.548, 14.905], [6.235, 4.808, 20.172], [6.093, 1.551, 16.975], [6.276, 4.516, 22.211], [8.022, 3.392, 21.916], [1.023, 7.182, 23.308], [7.759, 7.363, 16.525], [7.424, 9.507, 13.286], [8.023, 5.919, 21.727], [0.806, 6.392, 19.5], [4.522, 4.876, 17.86], [2.549, 7.426, 19.576], [1.021, 0.673, 21.727], [2.883, 9.935, 19.974], [6.282, 9.768, 22.206], [6.142, 8.751, 16.979], [8.294, 1.488, 17.472], [1.583, 2.945, 17.477], [10.259, 1.807, 15.774], [6.771, 4.506, 13.162], [10.077, 2.836, 13.044], [1.722, 0.273, 17.891], [9.777, 3.354, 17.718], [1.992, 9.191, 15.958], [6.217, 5.438, 16.43], [4.066, 0.771, 12.057], [3.359, 4.836, 10.394], [0.361, 9.143, 13.842], [0.179, 3.065, 14.611], [10.236, 4.563, 15.496], [4.57, 6.455, 19.524], [2.067, 4.555, 12.003], [2.618, 1.237, 15.977], [9.366, 7.165, 19.39], [6.344, 1.746, 19.047], [0.037, 7.271, 15.743], [9.879, 10.048, 20.064], [4.407, 5.56, 12.358], [8.759, 0.68, 15.903]]}, "run_times": ["melt and quench of 2 cells with the learned potential PET-MAD, 64 runs (167 atoms): 3,600 to 5,682 s each on 4 vCPUs (AMD EPYC).", "r²SCAN relaxation, 127 runs (167 atoms): 162 to 1,112 s each on 16 vCPUs (AMD EPYC, Intel Xeon).", "HSE06 single point, 4 runs (167 atoms): 688 to 862 s each on 16 vCPUs (AMD EPYC, Intel Xeon)."]}